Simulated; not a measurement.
{"formula": "K3BiPu2Te6", "space_group": "C2/m", "property": "effective masses", "method": {"name": "r²SCAN+rVV10 without spin–orbit coupling or phonons, as the bare bands' conductivity masses, averaged over each edge's carriers at 300 K", "program": "The DFT code and BoltzTraP2 26.3.1"}, "notes": ["A carrier's mass is the harmonic mean over directions.", "The distance to the next band is the least at one k-point, among the states within 0.1 eV of the edge.", "The moments are held in their order, which a real crystal may have lost at 300 K. Another order, even of nearly the same energy, can halve or double a heavy mass.", "Values are capped at 50 mₑ. A heavier mass is only rough, and the interpolation's noise can make it far too light.", "In reality an actinide's 5f bands are much changed by spin–orbit coupling and by correlation, which are left out, so the figures for any edge that is made of them are only a rough guide.", "The remaining notes are on the crystal's structure and ground state.", "A partly filled 5f shell has several states in r²SCAN, and a calculation can end in one that is up to 0.1 eV per atom above the lowest, with another gap and another ranking of the magnetic orders.", "With moments on an open 5f shell, the gap in r²SCAN+rVV10 was typically one to two thirds of HSE06's in our tests, both without spin–orbit coupling, which may narrow them.", "r²SCAN+rVV10 can choose the wrong magnetic order, or give one to a crystal that really has none."], "caution": "Some of these results are doubtful; see the notes after them.", "values": {"electron_mass_mₑ": 13, "electron_masses_by_direction_mₑ": {"along a": 4.5, "normal to the ab plane": "over 50", "along b": "over 50"}, "electron_density_of_states_mass_mₑ": 9.8, "effective_density_of_conduction_states_at_300_K_per_cm3": 7.7e+20, "distance_to_the_next_conduction_band_of_its_spin_eV": 0.02, "hole_mass_mₑ": 4.1, "hole_masses_by_direction_mₑ": {"at 3° from a": 1.5, "at 3° from the normal to the ab plane": 16, "along b": 38}, "hole_density_of_states_mass_mₑ": 4.4, "effective_density_of_valence_states_at_300_K_per_cm3": 2.3e+20, "distance_to_the_next_valence_band_of_its_spin_eV": 0.04}, "structure": {"cell": {"a": 7.878, "b": 13.861, "c": 8.482, "beta": 108.48}, "sites": [["K", "2a", 0, 0, 0], ["K", "4g", 0, 0.3338, 0], ["Bi", "2d", 0, 0.5, 0.5], ["Pu", "4h", 0, 0.1667, 0.5], ["Te", "4i", 0.2372, 0, 0.7143], ["Te", "8j", 0.2379, 0.3342, 0.7142]], "relaxed_in": "r²SCAN+rVV10", "starting_structure": "a calculated one from the Alexandria database"}, "ground_state": {"method": "r²SCAN+rVV10", "program": "dft", "energy_above_hull_meV_per_atom": 3, "magnetic_order": "antiferromagnetic"}, "notes_on_the_results": {"notes": ["Electrons: 4.48 mₑ along a, 140 normal to the ab plane and 270 along b, with a harmonic mean of 12.8. Their density-of-states mass, with all bands and valleys, is 9.83 mₑ. At the edge's own wavevector, the next band of its spin lies 0.06 eV higher. Among the states within 0.1 eV of the edge, that vertical distance falls to about 0.02 eV.", "The gap of these bands, 0.75 eV, is well under HSE06's, 2.09, so their edges may be other states than the real ones, or have other shapes.", "The magnetic cell is twice as large as the crystal's primitive cell. That folds the bands, so the next band can be the same one, brought from another wavevector.", "The remaining notes are on the crystal's structure and ground state.", "The ground state's moments on plutonium are the spins alone, without the orbital moments that spin–orbit coupling brings. The real moments on plutonium, and their order, may be quite different, or they may vanish.", "The ground state's band edges weren't searched for again with spin–orbit coupling, so its gap with that may be too wide."], "on_the_method": {"known_error": "We have no test on magnets or on bands as narrow as its electrons' and holes', whose masses depend strongly on the functional, and whose real carriers often hop as small polarons."}}, "run_times": {"this_property": ["r²SCAN+rVV10 single point with band energies, 5 runs (24 atoms, 48 k-points, spin-polarised): from 3.8 min (bands at 32 k-points) to 15 min (bands at 320 k-points) on 16 vCPUs (Intel Xeon), summing to 57 min.", "BoltzTraP2, band interpolation and Boltzmann transport (24 atoms, 20 bands, 378 irreducible k-points): 4 s on 4 vCPUs (AMD EPYC).", "Together these used 15 vCPU-hours."]}}